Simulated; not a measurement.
{"formula": "VOCl", "space_group": "Pmmn", "property": "refractive index and optical absorption", "method": {"name": "r²SCAN+U+rVV10 by independent particles, moved to HSE06's gap, without excitons, local fields, phonons or spin–orbit coupling", "program": "dft", "known_error": "We have no test on magnets, and in our tests on 54 other crystals with direct gaps over 1.2 eV, it missed the refractive index measured below the gap by 3% on average."}, "notes": ["In a magnet one shift for all transitions is crude, and those within an ion's own shell, which colour many such crystals, are missing. Its magnetic order, with its orbitals, has less symmetry than the given structure, and so adds to any difference between polarisations. Domains, or warmth, would average that part out. Local fields would lower the index and the absorption most for light polarised perpendicular to its layers. In our tests on four layered semiconductors, that index less the one within the layers was 0.2 to 0.6 too high, so a large birefringence may be half the real one, and a small one many times too small or of the wrong sign.", "The onsets share the error of HSE06's gap. In our tests on seven magnetic oxides of Ti or V, HSE06's gap was 0.9 to 2.2 eV wider than the measured one.", "The remaining notes are on the crystal's structure and ground state.", "In our tests on oxides, the gap in r²SCAN with a U missed measured ones by 0.5 eV on average, and was about as often too wide as too narrow.", "r²SCAN+U+rVV10 can choose the wrong magnetic order, or give one to a crystal that really has none."], "caution": "Some of these results are doubtful; see the notes after them.", "values": {"refractive_index_at_long_wavelengths": 1.98, "electronic_permittivity": 3.93, "refractive_index_at_589_nm": 2.04, "refractive_index_at_589_nm_by_polarisation": {"along a": 2.09, "along b": 2.02, "along c": 2.0}, "birefringence_at_long_wavelengths": 0.081, "birefringence_at_589_nm": 0.092, "abbe_number": 23, "onset_of_direct_absorption_at_1_per_μm_eV": 3.26, "onset_above_band_gap_eV": 0.23, "onset_of_direct_absorption_at_10_per_μm_eV": 4.98, "direct_absorption_at_589_nm_per_μm": 0, "efficiency_of_an_ideal_solar_cell_0.5_μm_thick_by_direct_absorption_percent": 2.4}, "structure": {"origin_choice": 2, "cell": {"a": 3.31, "b": 3.753, "c": 7.917}, "sites": [["V", "2a", 0.25, 0.25, 0.1166], ["O", "2b", 0.25, 0.75, 0.0457], ["Cl", "2b", 0.25, 0.75, 0.6687]], "relaxed_in": "r²SCAN+U+rVV10 (U = 1 eV on V)", "starting_structure": "a measured one from the Crystallography Open Database"}, "measured": ["The measured optical gap is about 2.1 eV, at an unstated temperature, by optical absorption, on thin flakes, taken here to be of the form with space group Pmmn (Duan et al., Light: Science & Applications, 2026).", "A measured optical gap includes the effect of vibrations, which usually narrow it, by as much as 1 eV in the widest gaps. The exciton's binding lowers it too, and only some calculations include that. It can lie above a calculated one where the gap is indirect or forbidden, or where it is read from a Tauc plot, which depends on the kind of transition that is assumed."], "ground_state": {"method": "r²SCAN+U+rVV10", "program": "dft", "energy_above_hull_meV_per_atom": 0, "magnetic_order": "antiferromagnetic"}, "notes_on_the_results": {"notes": ["Every transition is moved up by 1.50 eV, which makes the least direct gap 3.12 eV, as in HSE06. The band gap in HSE06 is 3.03 eV, and without phonons nothing is absorbed between the two.", "The transition across r²SCAN+U+rVV10's least direct gap is forbidden or nearly so: its Kane energy 2|p|²/m is under 0.01 eV. No transition at that point up to 3.0 eV higher has a mean Kane energy of 1 eV.", "The polarisations' onsets lie close together: their spread, from where one reaches 1 per μm to where all do, is 0.07 eV.", "Up to 10 eV, the mean ε₂, smoothed, has peaks of 0.79 at 3.5 eV, 2.8 at 5.6 eV, 5.2 at 7.4 eV and 5.4 at 8.4 eV.", "Sunlight (AM1.5G) offers 1.7 mA/cm² above the band gap of 3.03 eV, of which a film 500 nm thick on a mirror, with no reflection at its front, absorbs 0.9 by direct transitions. With only the radiative loss of a perfect absorber with that gap, a film's efficiency would be 2.4%.", "The order of its spins splits polarisations that the given structure makes alike, so the spread of the onsets is unsure, and the birefringence may owe something to that order.", "The remaining notes are on the crystal's structure and ground state.", "In its magnetic order, a distortion strains the crystal by up to 0.3%, which is averaged out in the structure that is given."]}, "run_times": {"this_property": ["HSE06 single point with band energies (12 atoms, 40 k-points, bands at 8 k-points, spin-polarised): 23 s on 16 vCPUs (AMD EPYC).", "r²SCAN+U+rVV10 single point with independent-particle optics, 2 runs (12 atoms, 192 k-points, spin-polarised): 19 s (1 k-point for the optics, 39 empty bands) and 4.0 min (61 empty bands) on 16 vCPUs (AMD EPYC).", "Together these used 75 vCPU-minutes."]}}